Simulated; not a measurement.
{"formula": "Ce2PuO4Se", "space_group": "P4/mmm", "property": "magnetic ground state among collinear orders", "method": {"name": "r²SCAN+U (U = 1 eV on Ce)", "program": "dft", "known_error": "On oxides and halides of Ce and uranium we have tested it on only two measured magnets, which are too few to give its error."}, "notes": ["The moments are spins alone, and a site's is that within a sphere whose radius is about 0.4 of its atom's shortest bond.", "The values with spin–orbit coupling rest on a further run, with no atom moved and the spins started along c. All the others leave it out. A small change in Ce's spin doesn't show that the coupling matters little.", "A partly filled 5f shell has several states in r²SCAN, and a calculation can end in one that is up to 0.1 eV per atom above the lowest, with another gap and another ranking of the magnetic orders.", "The moments on plutonium are the spins alone, without the orbital moment, which opposes the spin and is usually as large or larger. The real moments on plutonium, and their order, may be quite different, or they may vanish.", "r²SCAN puts the filled 5f levels of plutonium too high and the empty ones too low, so the real gap may be much wider than r²SCAN's, as it was by 1.5 to 2 eV in our tests of three dioxides."], "caution": "Some of these results are doubtful; see the notes after them.", "structure": {"cell": {"a": 3.917, "c": 9.004}, "sites": [["Ce", "2g", 0, 0, 0.2855], ["Pu", "1c", 0.5, 0.5, 0], ["O", "4i", 0, 0.5, 0.1495], ["Se", "1d", 0.5, 0.5, 0.5]], "relaxed_in": "r²SCAN+U (U = 1 eV on Ce)", "starting_structure": "a calculated one from the Alexandria database"}, "values": {"magnetic_order": "antiferromagnetic", "kind_of_order_is_decided_in_this_method": true, "net_moment_μB_per_formula_unit": 0.0, "site_moments_μB": {"Ce": [0.84, -0.84], "Pu": [3.82, -3.82]}, "with_spin_orbit": {"sizes_of_spin_moments_μB": {"Ce": 0.84, "Pu": 3.63}}, "without_it_on_the_same_k_points": {"sizes_of_spin_moments_μB": {"Ce": 0.84, "Pu": 3.82}}, "list_of_orders": [{"order": "parallel spins", "energy_meV_per_magnetic_atom": 0}, {"order": "the ground state's order (spins opposed in half of the Pu–Pu pairs at 3.91 Å, none of the Ce–Ce pairs at 3.87 Å and half at 3.91 Å)", "energy_meV_per_magnetic_atom": 0.3}, {"order": "spins opposed in all of the Pu–Pu pairs at 3.91 Å, none of the Ce–Ce pairs at 3.87 Å and all at 3.91 Å", "energy_meV_per_magnetic_atom": 2.0}, {"order": "Ce opposed to Pu", "energy_meV_per_magnetic_atom": 12.0}]}, "ground_state": {"method": "r²SCAN+U", "program": "dft", "energy_above_hull_meV_per_atom": 5}, "notes_on_the_results": {"notes": ["By their coarse meshes of k-points, the list's energies can be several meV off.", "Pu spins are opposed in half of the Pu–Pu pairs at 3.92 Å and in all at 5.54 Å. Ce spins are parallel out to 3.86 Å, and opposed in half of the Ce–Ce pairs at 3.92 Å and in all at 5.14 Å.", "This is the lowest state found from 18 collinear starts. The list's distances and energies, per Ce or Pu atom, are from rougher runs with fewer k-points, on the structure relaxed from parallel spins. With the two compared states relaxed and with the full k-points, this state lies 3.7 meV per Ce or Pu atom below parallel spins. The list leaves out further states, from +2.1 up.", "An order of the f orbitals strains the crystal by up to 1.0% and shifts atoms by up to 0.06 Å, which is averaged out in the structure that is given. Before that averaging, Ce has 4 O (1 at 2.29, 1 at 2.30 and 2 at 2.33 Å).", "The electrons with a U may settle in several states, and this is the lowest that a search found in this cell. The orbitals with a U have less symmetry than the starting structure, and the atoms were free to follow. An order of f orbitals can distort a crystal far more here than it really does. The moment on Ce is the spin alone, without the orbital moment, which opposes the spin and is usually larger."]}}